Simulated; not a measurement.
{"formula": "La2TcO6", "space_group": "P2_1/c", "property": "refractive index and optical absorption", "method": {"name": "r²SCAN by independent particles, moved to HSE06's gap, without excitons, local fields, phonons or spin–orbit coupling", "program": "dft", "known_error": "We have no test on magnets, and in our tests on 54 other crystals with direct gaps over 1.2 eV, it missed the refractive index measured below the gap by 3% on average."}, "notes": ["The onsets share the error of HSE06's gap. In our one test on a magnet of a 4d or 5d metal HSE06's gap was about 2 eV wider than the measured one, and in 44 magnetic insulators of 3d metals it missed by 0.7 eV on average.", "Coordinates of k are in the reciprocal axes of the conventional cell.", "The remaining notes are on the crystal's structure and ground state.", "r²SCAN can choose the wrong magnetic order, or give one to a crystal that really has none."], "caution": "Some of these results are doubtful; see the notes after them.", "values": {"refractive_index_at_long_wavelengths": 2.39, "electronic_permittivity": 5.7, "refractive_index_at_589_nm": 1.76, "refractive_index_at_589_nm_by_polarisation": {"at 56° from a": 1.36, "along b": 1.84, "at 24° from c": 2.03}, "birefringence_at_long_wavelengths": 0.226, "birefringence_at_589_nm": 0.674, "abbe_number": null, "onset_of_direct_absorption_at_1_per_μm_eV": 1.54, "onset_above_band_gap_eV": 0.18, "onset_of_direct_absorption_at_10_per_μm_eV": 1.71, "direct_absorption_at_589_nm_per_μm": 4.5, "efficiency_of_an_ideal_solar_cell_0.5_μm_thick_by_direct_absorption_percent": 18.0}, "structure": {"cell": {"a": 5.532, "b": 6.254, "c": 9.039, "beta": 121.75}, "sites": [["La", "4e", 0.2838, 0.0937, 0.7529], ["Tc", "2a", 0, 0, 0], ["O", "4e", 0.1063, 0.0513, 0.2374], ["O", "4e", 0.1914, 0.739, 0.0648], ["O", "4e", 0.3464, 0.1464, 0.0513]], "relaxed_in": "r²SCAN", "starting_structure": "a calculated one from the Alexandria database"}, "ground_state": {"method": "r²SCAN", "program": "dft", "energy_above_hull_meV_per_atom": 42, "magnetic_order": "ferromagnetic", "kind_of_order_is_decided_in_this_method": false}, "notes_on_the_results": {"notes": ["Every transition is moved up by 1.27 eV, which makes the least direct gap 1.53 eV, as in HSE06. The band gap in HSE06 is 1.36 eV, and without phonons nothing is absorbed between the two.", "The transition across r²SCAN's least direct gap, at the zone-boundary point k = (0.5, 0, 0), is forbidden or nearly so: its Kane energy 2|p|²/m is under 0.01 eV. No transition at that point up to 3.0 eV higher has a mean Kane energy of 1 eV.", "Some polarisation reaches 1 per μm at 1.53 eV, and at 1.64 eV all of them do, a spread of 0.11 eV. The first polarisation lies along b and the last at 27° from c, 90° apart.", "Up to 9 eV, the mean ε₂, smoothed by 0.1 eV, has peaks of 4.5 at 1.8 eV and 6.7 at 4.2 eV.", "Light of 589 nm lies above the direct gap, so the index there is the real part of a complex one, which we haven't tested and which can change fast with the wavelength. The mean index rises by 0.1670 from 656 to 486 nm, for an Abbe number of 4.6, which doesn't count, since the crystal absorbs at or near those wavelengths.", "Sunlight (AM1.5G) offers 34.2 mA/cm² above the band gap of 1.36 eV, of which a film 500 nm thick on a mirror, with no reflection at its front, absorbs 18.6 by direct transitions. With only the radiative loss of a perfect absorber with that gap, a film's efficiency would be 18.0%. That is as uncertain as the absorption near the edge.", "The shift exceeds the gap that it corrects, so the strength of the absorption near the edge is uncertain. Where that absorption is strong, the index is uncertain too, even at long wavelengths. In a magnet one shift for all transitions is crude, and those within an ion's own shell, which colour many such crystals, are missing. r²SCAN misplaces the f levels of La, so the transitions from or to them are unreliable.", "HSE06 can hold up moments and open a false gap in a compound of a 4d or 5d metal that is really a metal, as many ruthenates and molybdates are.", "The remaining notes are on the crystal's structure and ground state.", "The magnetic order is undecided, since the lowest states are too close to rank with confidence.", "The gap depends on the order: in r²SCAN and on the same k-points, another state, with opposed spins and no net moment, has a gap that is 0.22 eV wider.", "Without a U, the gap in r²SCAN of a compound with moments on an open d shell can be several times too narrow."]}, "run_times": {"this_property": ["HSE06 single point with band energies (18 atoms, 36 k-points, bands at 7 k-points, spin-polarised): 90 s on 16 vCPUs (Intel Xeon).", "r²SCAN single point with independent-particle optics (18 atoms, 144 k-points, 189 bands, k·p interpolation between the k-points, spin-polarised): 81 s on 16 vCPUs (Intel Xeon).", "r²SCAN single point with independent-particle optics (18 atoms, 144 k-points, 1 k-point for the optics, 80 empty bands, spin-polarised): 65 s on 16 vCPUs (Intel Xeon).", "Together these used 63 vCPU-minutes."]}}